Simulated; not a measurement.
{"formula": "Hg3TeS2", "space_group": "Cc", "property": "orbital make-up of the electronic states", "method": {"name": "r²SCAN+rVV10, with Löwdin's projections of the states", "program": "our DFT code", "known_error": "In our tests on 61 crystals, our DFT code and VASP agreed within 0.05 eV on a centre and 1 point on a share nine times in ten, but another choice of orbitals often changes a share by 10 to 60% of itself, and typically moves a centre by 0.1 eV, or by 0.3 for an early metal's d and 0.7 for a metal's p."}, "notes": ["Our DFT code projects the states on free atoms' orbitals, made orthogonal by Löwdin's method, and our own script averages over energy, so counts and shares are approximate.", "A shell's centre is the mean energy of the middle 80% of its filled states, over all its element's atoms, and its marks are the means around their 10% and 90% points. Its count includes its share of the bonds, so a formally empty shell has one too.", "Energies are from the Fermi level, and states are counted down to −17 eV. A shell may have gaps between its marks, so its centre is a mean and needn't be a level. Weight in a distant band can pull a mark far out, and the centre too.", "Densities of states are of both spins, and are converged to about 5%, except beside narrow peaks and in dips. Those at the Fermi level are averaged over about 0.1 eV, so beside a steep edge they take in its tail.", "The rest of the states lies in shells that aren't named, such as most elements' outer s, or in no orbital, as between the atoms. Most metals' empty p shells aren't projected on, so their neighbours' counts and shares take in part of that weight.", "These states are calculated without spin–orbit coupling, which would split Hg 5d and Te 5p."], "caution": "The crystal's structure or ground state is in some doubt; see the notes after the results.", "values": {"filled_shells": {"Hg 5d": {"electrons_per_atom": 10.0, "centre_eV": -6.78, "lower_mark_eV": -7.3, "upper_mark_eV": -5.4}, "Te 5s": {"electrons_per_atom": 1.9, "centre_eV": -11.14, "lower_mark_eV": -11.5, "upper_mark_eV": -6.6}, "Te 5p": {"electrons_per_atom": 4.8, "centre_eV": -2.23, "lower_mark_eV": -6.1, "upper_mark_eV": -0.6}, "S 3p": {"electrons_per_atom": 5.0, "centre_eV": -3.03, "lower_mark_eV": -6.9, "upper_mark_eV": -1.0}}, "states_at_the_fermi_level_per_eV_per_atom": 0.005, "mean_states_per_eV_per_atom_in_ranges_from_the_fermi_level": {"−1.5 to 0 eV": 0.54, "−0.3 to 0 eV": 0.12, "0 to 0.3 eV": 0.002, "0 to 1.5 eV": 0.038}, "shares_at_the_fermi_level_percent": {"S 3p": 44, "Te 5p": 41, "Hg 5d": 12, "the rest": 2}, "states_at_the_fermi_level_per_eV_per_atom_of_its_element": {"Hg 5d": 0.001, "Te 5s": 0.0, "Te 5p": 0.011, "S 3p": 0.006}}, "structure": {"cell": {"a": 7.461, "b": 12.969, "c": 7.458, "beta": 109.43}, "sites": [["Hg", "4a", 0, 0.08, 0], ["Hg", "4a", 0.0249, 0.2371, 0.5064], ["Hg", "4a", 0.0299, 0.3973, 0.0332], ["Te", "4a", 0.3964, 0.0844, 0.1368], ["S", "4a", 0.3901, 0.2593, 0.639], ["S", "4a", 0.3917, 0.4174, 0.1355]], "relaxed_in": "r²SCAN+rVV10", "starting_structure": "a calculated one from the Alexandria database"}, "ground_state": {"method": "r²SCAN+rVV10", "program": "our DFT code", "energy_above_hull_meV_per_atom": 43, "magnetic_order": "none"}, "notes_on_the_results": {"notes": ["Within 1.5 eV of the Fermi level the density of states, per eV and atom and averaged over about 0.1 eV, is highest (0.87) at the lower end of that range. Within 1.5 eV of the Fermi level it is lowest (0.002) at +0.15 eV.", "The remaining notes are on the crystal's structure and ground state.", "The ground state's bands, in r²SCAN+rVV10, touch or overlap only slightly, and that functional can close a real gap."]}, "run_times": {"this_property": ["Our DFT code, r²SCAN+rVV10 single point with density of states (12 atoms, 180 k-points, 1,210-point k-mesh for the density of states): 1.7 min on 16 vCPUs (AMD EPYC)."]}}